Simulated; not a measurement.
{"conductor": "RhAl (CsCl type)", "boundary": "Σ77 (8-23)[11-2] symmetric tilt boundary", "disorientation_deg": 48.5, "series": ["The resistance of grain boundaries in RhAl (CsCl type): symmetric tilt about [11-2]", "The resistance of the Σ77 (8-23)[11-2] symmetric tilt boundary in cubic conductors"], "method": "Landauer transmission at zero bias between two semi-infinite perfect crystals, from plane-wave PAW DFT in our DFT code, in r²SCAN, PBEsol and LAK (the meta-GGA of Lebeda, Aschebrock and Kümmel), all on one structure. The junction's potential comes from a slab of 280 atoms, with about 15 Å or more of each crystal, k-points that span 57 Å or more, Fermi–Dirac occupations at 300 K and no search for lower electronic states. Each crystal's potential comes from a bulk run of its own. The plane waves fade out smoothly around 450 eV in r²SCAN, 360 eV in PBEsol and 570 eV in LAK. The conductance per area, G, is averaged over the electrons' energies at 300 K, with the atoms at rest, and is summed over 522 inequivalent k-points in r²SCAN, which the program refined. With G₁ and G₂ the perfect crystals' ballistic conductances, the specific resistance is 1/G − (1/G₁ + 1/G₂)/2, a formula that takes the arriving electrons' directions to be randomised. 1 fΩ m² is 10⁻¹⁵ Ω m². In r²SCAN, PBEsol and LAK we left out the program's second self-consistent run, at 300 K and on refined k-points.", "structure_found_by": "The clean boundary is flat, ordered and at 0 K. 507 trials on interatomic potentials, ranked by the learned potential PET-MAD, proposed its forms, at the crystal's own composition. r²SCAN relaxed the best in a periodic bicrystal, whose boundaries are about 12 Å apart, and this is the lowest that ended soundly, or the simplest that ties with it. It was then set between two perfect crystals at r²SCAN's lattice, which were held at the offset of that bicrystal's grains, and r²SCAN relaxed the 18 Å between them again, in a slab with about 7 Å or more of each.", "tests": "On 15 ordered grain boundaries in 11 conductors, 25 Å of each crystal in the slab changed the resistance by at most 0.5%. Relaxing a region about 10 Å thicker around each of those boundaries changed its resistance by at most 2%. As a second code, SIESTA with TBtrans repeated 200 of our smaller ordered boundaries in PBEsol, on the same structures and by the same formula. Of those, 95 had a guest, and 183 were drawn at random. It gave no result on 2 more. Our DFT code's whole resistance differed from SIESTA's by a median 1.3%, and by at most 20%.", "lab_check": "We found no usable measurement of the resistance of a boundary or fault in such a compound. On elemental metals' clean boundaries this method missed its lab check, as in earlier studies, since real polycrystals resisted up to several times as much.", "results": {"r²SCAN": {"specific_resistance_fOhm_m2": 2.84, "conductance_per_fOhm_m2": 0.196, "perfect_crystal's_ballistic_conductance_per_fOhm_m2": 0.442, "percent_of_channels_reflected": 55.6, "program's_estimate_of_the_k_sum's_error_in_the_conductance_percent": 0.7}, "PBEsol": {"specific_resistance_fOhm_m2": 2.72, "conductance_per_fOhm_m2": 0.2027, "perfect_crystal's_ballistic_conductance_per_fOhm_m2": 0.452, "percent_of_channels_reflected": 55.1, "program's_estimate_of_the_k_sum's_error_in_the_conductance_percent": 0.7}, "LAK": {"specific_resistance_fOhm_m2": 3.05, "conductance_per_fOhm_m2": 0.1855, "perfect_crystal's_ballistic_conductance_per_fOhm_m2": 0.427, "percent_of_channels_reflected": 56.6, "program's_estimate_of_the_k_sum's_error_in_the_conductance_percent": 0.7}}, "range_across_methods_as_percent_of_their_mean": 11.5, "resistivity_that_one_such_boundary_across_a_line_every_10_nm_would_add_uOhm_cm": {"r²SCAN": 28.4, "PBEsol": 27.2, "LAK": 30.5}, "copper_calculated_likewise": {"boundary": "Σ5 (210)[001] symmetric tilt boundary", "specific_resistance_fOhm_m2": {"r²SCAN": 0.142, "PBEsol": 0.14, "LAK": 0.146}, "this_boundary's_over_that": {"r²SCAN": 20, "PBEsol": 19, "LAK": 21}}, "the_boundary": {"about": "In r²SCAN, for the clean boundary in the periodic bicrystal. A bond joins unlike atoms within 3.22 Å. An atom is disturbed if its neighbours lie, as a root mean square, over a tenth of the shortest bond from their places in either grain.", "lattice_constants_A": [2.979, 2.979, 2.979], "energy_J_m2": 1.677, "excess_volume_A3_per_A2": 0.47, "repeat's_area_A2": 77.8, "the_boundary's_plane_is": "no mirror or glide plane", "disturbed_atoms_per_nm2": 36.0, "net_bonds_missing_per_nm2": 14.1, "shortest_distances_A": {"bicrystal": {"Al–Al": 2.54, "Al–Rh": 2.38, "Rh–Rh": 2.46}, "bulk": {"Al–Al": 2.98, "Al–Rh": 2.58, "Rh–Rh": 2.98}}}, "its_electrons": {"method": "r²SCAN", "percent_reflected_at_0.15_eV_below_the_Fermi_level_at_it_and_0.15_eV_above": [54, 55, 60], "least_and_most_Bader_charge_e": {"between_the_crystals": {"Rh": [-2.86, -1.58], "Al": [1.67, 2.15]}, "in_the_lower_crystal": {"Rh": -2.14, "Al": 2.14}}}, "structure": {"repeat_in_the_plane_A": [[7.2959, 0.0, 0.0], [-1.216, 10.6702, 0.0]], "lower_crystal": {"fills_the_heights_below_A": 2.904, "vectors_A": [[7.2959, 0.0, 0.0], [-1.216, 10.6702, 0.0], [-1.216, 4.0187, 0.3394]], "atoms_A": [["Rh", 0.007, 0.012, 6.044], ["Al", 0.007, 2.091, 7.571]]}, "atoms_between_A": [["Rh", 6.091, 6.525, 2.984], ["Al", 2.444, 3.201, 3.159], ["Rh", 4.878, 10.546, 3.331], ["Al", 1.235, 7.22, 3.494], ["Rh", 4.882, 3.891, 3.676], ["Al", 1.23, 0.57, 3.843], ["Rh", 3.67, 7.916, 4.009], ["Al", 0.018, 4.584, 4.184], ["Rh", 3.665, 1.262, 4.333], ["Al", 6.106, 8.611, 4.519], ["Rh", 2.447, 5.275, 4.673], ["Al", 6.102, 1.951, 4.871], ["Rh", 1.24, 9.301, 5.021], ["Al", 4.889, 5.97, 5.197], ["Rh", 1.238, 2.647, 5.366], ["Al", 3.677, 9.999, 5.548], ["Rh", 0.02, 6.663, 5.673], ["Al", 3.67, 3.333, 5.893], ["Rh", 0.03, 0.019, 6.047], ["Al", 2.461, 7.36, 6.209], ["Rh", 6.114, 4.025, 6.391], ["Al", 2.477, 0.716, 6.55], ["Rh", 4.902, 8.061, 6.704], ["Al", 1.237, 4.706, 6.938], ["Rh", 4.895, 1.4, 7.053], ["Al", 0.034, 8.752, 7.256], ["Rh", 3.681, 5.411, 7.357], ["Al", 0.039, 2.105, 7.612], ["Rh", 2.469, 9.455, 7.74], ["Al", 6.148, 6.095, 7.899], ["Rh", 2.477, 2.77, 8.083], ["Al", 4.889, 10.148, 8.306], ["Rh", 1.248, 6.803, 8.33], ["Al", 4.925, 3.483, 8.622], ["Rh", 1.297, 0.19, 8.736], ["Al", 3.749, 7.52, 8.873], ["Rh", 0.052, 4.144, 9.165], ["Al", 3.698, 0.825, 9.386], ["Rh", 6.141, 8.166, 9.408], ["Al", 2.449, 4.823, 9.604], ["Rh", 6.16, 1.545, 9.797], ["Al", 1.296, 8.976, 9.994], ["Rh", 4.95, 5.589, 10.041], ["Al", 1.264, 2.244, 10.516], ["Rh", 3.733, 9.566, 10.513], ["Al", 0.051, 6.192, 10.655], ["Rh", 3.76, 2.926, 10.723], ["Al", -1.111, 10.258, 10.781], ["Rh", 2.496, 6.967, 10.823], ["Rh", 2.472, 0.378, 11.745], ["Al", 4.876, 7.656, 12.032], ["Al", 4.99, 0.967, 12.038], ["Al", 3.688, 5.063, 12.041], ["Rh", 0.053, 8.306, 12.044], ["Rh", 1.276, 4.326, 12.055], ["Al", 6.119, 3.599, 12.385], ["Rh", 2.507, 6.954, 13.284], ["Al", -1.055, 10.248, 13.313], ["Rh", 3.728, 2.893, 13.38], ["Al", 0.057, 6.207, 13.437], ["Al", 1.291, 2.153, 13.533], ["Rh", 3.744, 9.559, 13.572], ["Rh", 4.958, 5.552, 14.042], ["Al", 1.299, 8.969, 14.096], ["Rh", 6.165, 1.534, 14.269], ["Al", 2.443, 4.803, 14.491], ["Rh", 6.144, 8.149, 14.688], ["Al", 3.678, 0.788, 14.695], ["Rh", 0.041, 4.113, 14.897], ["Al", 3.748, 7.513, 15.227], ["Rh", 1.275, 0.162, 15.403], ["Al", 4.908, 3.454, 15.482], ["Rh", 1.24, 6.773, 15.768], ["Al", 4.884, 10.122, 15.796], ["Rh", 2.459, 2.741, 16.007], ["Al", 6.141, 6.071, 16.193], ["Rh", 2.456, 9.437, 16.353], ["Al", 0.022, 2.08, 16.488], ["Rh", 3.674, 5.388, 16.731], ["Al", 0.02, 8.726, 16.852], ["Rh", 4.883, 1.375, 17.036], ["Al", 1.231, 4.681, 17.162], ["Rh", 4.889, 8.037, 17.394], ["Al", 2.46, 0.692, 17.56], ["Rh", 6.106, 4.0, 17.7], ["Al", 2.448, 7.338, 17.888], ["Rh", 0.003, -0.006, 18.079], ["Al", 3.657, 3.309, 18.2], ["Rh", 0.007, 6.637, 18.424], ["Al", 3.661, 9.974, 18.554], ["Rh", 1.226, 2.624, 18.731], ["Al", 4.875, 5.944, 18.9], ["Rh", 1.226, 9.276, 19.078], ["Al", 6.086, 1.927, 19.229], ["Rh", 2.435, 5.251, 19.422], ["Al", 6.09, 8.585, 19.585], ["Rh", 3.65, 1.239, 19.763], ["Al", 0.004, 4.559, 19.917], ["Rh", 3.653, 7.889, 20.088], ["Al", 1.213, 0.545, 20.261], ["Rh", 4.868, 3.865, 20.42], ["Al", 1.218, 7.194, 20.607], ["Rh", 4.858, 10.521, 20.777], ["Al", 2.431, 3.178, 20.943]], "upper_crystal": {"fills_the_heights_above_A": 21.026, "vectors_A": [[-7.2959, 0.0, 0.0], [1.216, -10.6702, 0.0], [1.216, -4.0187, 0.3394]], "atoms_A": [["Rh", 6.073, 10.658, 18.056], ["Al", 6.073, 8.579, 19.583]]}}, "run_times": ["r²SCAN relaxation between two leads, in our DFT code (186 atoms): 400 s on 32 vCPUs (Intel Xeon).", "r²SCAN transmission in our DFT code (280 atoms): 444 s on one H100.", "PBEsol transmission in our DFT code (280 atoms): 367 s on one H100.", "LAK transmission in our DFT code (280 atoms): 543 s on one H100."]}